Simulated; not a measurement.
{"formula": "NbO2", "space_group": "C2/m", "property": "lattice thermal conductivity", "of": {"temperature_K": 300}, "method": {"name": "the phonons' Boltzmann equation with three-phonon, four-phonon and isotope scattering but none by electrons, and wave-like tunnelling between branches, on forces from r²SCAN", "program": "The DFT code, phono3py 4.13 and FourPhonon 1.3, with our own scripts for the force constants", "known_error": "In our test on six metals, against the lattice's part in published calculations that have the electrons' scattering, three came within 15% and three were about 2 to 4 times too high, and four carbides and nitrides that we checked for their high values were 4 to 9 times too high."}, "notes": ["The conductivity is a mean over directions, for the perfect lattice as it is at 0 K, whether or not that survives to this temperature.", "The force constants were fitted to the forces in 118 randomly displaced supercells, without the long-range forces of Born charges, which need a gap.", "In r²SCAN the crystal has no gap, or one of under 0.1 eV. Heat that electrons carry, which is most of a good metal's, is left out, and so is their scattering of phonons. In our test, InAs, InSb and black phosphorus, whose calculated gaps are under 0.1 eV, came within 13% of their measured conductivities. Cu, TiC and θ-TaN came within 15% of the lattice's part in published calculations that have that scattering, but W was 4 times as high. Al was about 2 to 3.5 times as high as published even without it. TiN, HfN, TaC and NbC, which were checked for their high values, were 4 to 9 times as high as published lattice parts.", "The strongest bonds set the cubic forces' share, which says little of a loosely held atom.", "The carriers' medians are weighted by the heat that each mode carries, and that of the free path needn't be the product of the other two. These medians follow whichever modes still carry the heat, so more scattering can raise them.", "Branches are counted from the lowest at each wavevector.", "The phonons' mesh has 910 wavevectors, and a listed mode's share of the heat is that of all its equivalent wavevectors together. The modes nearest Γ also stand for the longer waves that the mesh misses, so their shares, and those of the lowest frequencies, depend on the mesh.", "Tunnelling between branches is in the conductivity, and is left out of the shares of the heat and of the medians.", "The grains' walls are taken to scatter every phonon. The values by axis within one grain have the bulk crystal's tunnelling.", "An element's sites are numbered in the order in which the structure lists them.", "The heat capacity and the diffusivity too are the vibrations' alone.", "The supercells' electrons are smeared by 0.2 eV, which weakens any anomaly that comes from the Fermi surface.", "Wavevectors q are in the reciprocal axes of the conventional cell."], "caution": "The crystal's structure or ground state is in some doubt; see the notes after the results.", "values": {"conductivity_W_per_m_K": 11, "conductivity_by_axis_W_per_m_K": {"a": 10, "b": 14, "c": 9.3}, "principal_conductivities_W_per_m_K": [8.8, 10, 14], "isotopically_pure_conductivity_W_per_m_K": 11, "conductivity_in_100_nm_grains_W_per_m_K": 6.5, "conductivity_by_axis_within_one_100_nm_grain_W_per_m_K": {"a": 5.9, "b": 8.7, "c": 5.3}, "frequency_below_which_heat_is_carried_in_100_nm_grains_cm-1": {"50%": 104, "90%": 271}, "percent_of_heat_by_the_lowest_three_branches_in_100_nm_grains": 62, "lattice_thermal_diffusivity_mm2_per_s": 4.7, "isochoric_heat_capacity_MJ_per_m3_K": 2.34, "heat_carriers": {"median_free_path_nm": 53, "median_speed_km_per_s": 3.0, "median_lifetime_ps": 13, "percent_of_heat_capacity_that_carries_half_the_heat": 1.1}, "frequency_below_which_heat_is_carried_cm-1": {"50%": 69, "90%": 215}, "percent_of_heat_by_frequency_cm-1": {"0 to 50": 34, "50 to 100": 31, "100 to 150": 15, "150 to 200": 8, "200 to 250": 5, "250 to 300": 3, "over 300": 4}, "percent_of_heat_by_branch": {"1": 34, "2": 23, "3": 19, "4": 3, "5": 2, "6": 2, "7 to 36": 17}, "modes_that_carry_the_most_heat": [{"branch": 1, "at": "q = (1/5, 0, 0)", "equivalent_wavevectors": 2, "frequency_cm-1": 15, "speed_km_per_s": 2.8, "lifetime_ps": 480, "percent_of_heat": 2.9}, {"branch": 2, "at": "q = (0, 1/13, 0)", "equivalent_wavevectors": 2, "frequency_cm-1": 21, "speed_km_per_s": 3.2, "lifetime_ps": 250, "percent_of_heat": 2.6}, {"branch": 1, "at": "q = (0, 1/13, 0)", "equivalent_wavevectors": 2, "frequency_cm-1": 18, "speed_km_per_s": 2.9, "lifetime_ps": 290, "percent_of_heat": 2.4}, {"branch": 1, "at": "q = (0, 0, 1/7)", "equivalent_wavevectors": 2, "frequency_cm-1": 21, "speed_km_per_s": 2.7, "lifetime_ps": 280, "percent_of_heat": 2.1}, {"branch": 1, "at": "q = (1/5, 0, −1/7)", "equivalent_wavevectors": 2, "frequency_cm-1": 23, "speed_km_per_s": 3.1, "lifetime_ps": 210, "percent_of_heat": 2.0}, {"branch": 3, "at": "q = (0, 1/13, 0)", "equivalent_wavevectors": 2, "frequency_cm-1": 50, "speed_km_per_s": 7.2, "lifetime_ps": 34, "percent_of_heat": 1.8}, {"branch": 2, "at": "q = (0, 0, 1/7)", "equivalent_wavevectors": 2, "frequency_cm-1": 22, "speed_km_per_s": 3.0, "lifetime_ps": 200, "percent_of_heat": 1.8}, {"branch": 3, "at": "q = (1/5, 1/13, 0)", "equivalent_wavevectors": 4, "frequency_cm-1": 62, "speed_km_per_s": 7.0, "lifetime_ps": 22, "percent_of_heat": 1.7}], "heat_capacity_weighted_anharmonic_linewidth_percent_of_frequency": 1.2, "cubic_forces_at_classical_thermal_displacements_percent_of_harmonic": 15, "four_phonon_percent_of_heat_carrying_phonons_scattering": 5, "tunnelling_percent_of_conductivity": 2}, "measured": ["Measured on NbO2 (I41/a): thermal conductivity 3 W/(m K) (film, 68 nm, in the basal plane, 295 K, time-domain thermoreflectance).", "Measured on NbO2 (I41/a): thermal conductivity 2.9 W/(m K) (film, 52 nm, along c, 295 K, time-domain thermoreflectance)."], "structure": {"cell": {"a": 13.191, "b": 3.87, "c": 6.842, "beta": 111.56}, "sites": [["Nb", "4i", 0.0892, 0, 0.1561], ["Nb", "4i", 0.1932, 0, 0.7659], ["O", "4i", 0.0641, 0, 0.8335], ["O", "4i", 0.1387, 0, 0.4868], ["O", "4i", 0.2654, 0, 0.1548], ["O", "4i", 0.3611, 0, 0.8276]], "relaxed_in": "r²SCAN", "starting_structure": "a calculated one from the Alexandria database"}, "ground_state": {"method": "r²SCAN", "program": "dft", "energy_above_hull_meV_per_atom": 47, "magnetic_order": "none"}, "notes_on_the_results": {"notes": ["The direction of the lowest principal value lies 15° from the normal to a and b.", "The conductivity would be 5% higher without four-phonon scattering, and unchanged in the relaxation-time approximation.", "Our own correction for the longest sound waves, which phono3py's mesh samples poorly, gives 12% of the conductivity.", "Tunnelling isn't calculated again for the mean values without four-phonon scattering, with one isotope of each element and in grains, but is held at 0.25 W/(m K).", "By the fitted force constants, the lowest optical mode at Γ is 130 cm⁻¹, moving the atoms mostly along b, with 87% of its kinetic energy on Nb (66% on Nb2 and 21% on Nb1) and 13% on O; and the lowest mode of the waves that double the cell, at q = (0, 0, 1/2), is 52 cm⁻¹, moving the atoms mostly along b, with 79% of its kinetic energy on Nb (45% on Nb1 and 34% on Nb2) and 21% on O.", "A separate calculation of its harmonic spectrum, by frozen waves, found no imaginary mode at its own wavevectors.", "The remaining notes are on the crystal's structure and ground state.", "The crystal lies 47 meV per atom above another structure of this formula, one from the Materials Project in space group I4_1/a.", "The ground state's bands, in r²SCAN, touch or overlap only slightly, and that functional can close a real gap."]}, "run_times": {"this_property": ["Drawing of randomly displaced supercells: 2 s on 4 vCPUs (AMD EPYC).", "r²SCAN single point, 122 runs: from 16 s (36 atoms, 36 k-points) to 56 s (60 atoms, 50 k-points) on 16 vCPUs (AMD EPYC), summing to 60 min.", "phono3py and FourPhonon, phonon Boltzmann transport with three-phonon scattering and randomly sampled four-phonon processes, after a fit of force constants to given forces (12 atoms, 910 three-phonon q-points): 7.5 min on 16 vCPUs (AMD EPYC).", "Together these used 18 vCPU-hours."]}}